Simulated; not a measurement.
{"step": "IrF* + H* → Ir* + HF*", "face": "IrAl(110)", "about": "Part of a network of reactions for the thermal atomic layer deposition of IrAl on itself. The slab was cut from the crystal at rev-vdW-DF2's lattice (a = 3.006 Å), and is 6.5 Å thick, with its lowest 50% of atoms held and Al and Ir outermost. In rev-vdW-DF2 it had the lowest surface energy, by only 1 to 3%, of 8 endings of 5 low-index faces that aren't polar, each in its smallest cell, at chemical potentials midway between those of the film's equilibria with its two neighbouring solids. In rev-vdW-DF2's tests of this slab with Cl, CO and an adatom, a finer k-mesh than the energies' moved an energy of adsorption by up to 0.04 eV (2.2%), a wider cell (where the site was the same) by 0.02 eV (1.0%), and more held layers by 0.08 eV (4.1%), where the percentages are of those energies' mean size.", "method": "Plane-wave PAW DFT in our DFT code. rev-vdW-DF2 made the structures and vibrations, from starts that learned potentials proposed, and r²SCAN+rVV10, optB88-vdW and RPBE are single points on those structures. optB88-vdW is close kin to rev-vdW-DF2, so their agreement shows little, and RPBE has no dispersion, so it binds large fragments too weakly. A star marks what is adsorbed. Each fragment is alone in its cell on a clean face, where a film that grows is crowded and rough. Energies are electronic, with no zero-point energy unless they say so. The slab is Al32Ir32, with its lowest 32 atoms held, in a cell of 1.02 nm² by 25 Å, with a dipole correction. Its k-mesh is 2×2 shifted for structures and 3×3 for energies, which are extrapolated from a Gaussian smearing of 0.2 eV. Each energy had a search for lower electronic states. rev-vdW-DF2's also tested for a magnet, and the other methods have spin only where it found one. Wavenumbers are with the slab held still, so by the reduced mass the stretch of a bond to one of its atoms is too low, by up to about half where that atom is much the lighter. Reactants and products are each at their lowest found, and apart, from runs that aren't among those timed here. Atoms count as bonded within 1.22 times the sum of their covalent radii plus 0.1 Å, and hollows of different stacking aren't told apart.", "search": "The learned potential PET-MAD began 18 scans and 40 guesses with the bonds half made, and refined the lowest. Another learned potential climbed from 32 copies of the lowest tops. DFT tried 2 of the lowest paths, and a lower one may exist. Moves between sites and conformers are taken to be faster than the step. One calculator jumped between all these structures, which is the likely cause of any warning on its trajectory's energy.", "known_errors": ["Against 15 barriers of small molecules on Ru, Rh, Ir and NiAl, derived from measurements (three are those of functionals that match molecular beams, one of them RPBE), the mean absolute error was 0.41 eV (46% of the mean size) in rev-vdW-DF2, 0.50 (55%) in r²SCAN+rVV10, 0.35 (39%) in optB88-vdW and 0.16 (18%) in RPBE. On average rev-vdW-DF2 put the 7 from the gas 0.56 eV (77%) too low, the 5 splittings on the surface 0.29 eV (31%) too low and the 3 recombinations 0.28 eV (22%) too high. In rev-vdW-DF2, 29 differences between them of over 0.2 eV (0.87 on average) were 58% off, and 86% had the right sign. So rev-vdW-DF2 missed our pass mark (0.2 eV and 25%, with differences under 50% off and 85% right in sign). RPBE met it. Trends between faces are barely tested. No measured case had a halogen, a precursor or a large ligand, or was on Mo or a silicide.", "In all 26 whole reactions that were checked against tabulated enthalpies (of metal halides, carbonyls and RuO₄), all four methods put the way from the gaseous precursor to the film too far uphill, by a mean 1.6 to 1.9 eV a molecule (47% to 57% of the mean size). Their spread doesn't show this error, and how it's shared among the steps is unknown.", "A random 162 steps were searched again on PET-MAD alone, about three times as hard and from another seed. In rev-vdW-DF2 its top was over 0.1 eV lower (about 14% of a typical barrier) in 24, and that much higher in 11. Only 10 of the lower ones were converged saddles that lead to the products, and those were at most 0.5 eV lower.", "As a test of the program alone, VASP made r²SCAN+rVV10 single points on the same structures for 1099 steps of smaller fragments without spin. Its barriers differed from our DFT code's by a mean 0.004 eV (0.6% of their mean size), and by at most 0.03."], "outcome": "The top is a saddle that was converged on DFT's forces, with a negative curvature along its mode. DFT relaxations from its two sides gave the structures before and after it. Those could stop at 0.05 eV/Å, so either may be a shelf and no true minimum. It's the highest point of a path of several stages, not all of which DFT followed.", "top_above_the_reactants_eV": {"r²SCAN+rVV10": 1.51, "RPBE": 1.46}, "reaction_energy_eV": {"rev-vdW-DF2": 1.17, "r²SCAN+rVV10": 1.37, "optB88-vdW": 1.14, "RPBE": 1.19, "range": "0.23 eV, 19% of their mean size (0.23 eV without RPBE)", "signs": "agree"}, "rates": {"about": "By transition-state theory, at kT/h over the highest in free energy of the top and the two sides, with no tunnelling, diffusion or count of equivalent paths. Where two fragments meet, a constant is per site, and is to be multiplied by both coverages. The adsorbate's atoms vibrate harmonically on a rigid slab, with imaginary modes and those under 50 cm⁻¹ raised to that, which understates the entropy of what is loosely bound.", "°C": [200, 300, 400], "forward": {"rev-vdW-DF2_zero_point_change_to_the_top_eV": -0.07, "rev-vdW-DF2_prefactor_over_the_top_at_300_°C_per_s": "1.8e+12", "log10_rate_constant_per_s": {"rev-vdW-DF2": [-1.3, 1.0, 2.7], "r²SCAN+rVV10": [-3.0, -0.3, 1.5], "optB88-vdW": [-1.4, 1.0, 2.7], "RPBE": [-2.5, 0.1, 1.9], "range": [1.7, 1.3, 1.2], "range_without_RPBE": [1.7, 1.3, 1.2]}}, "backward": {"rev-vdW-DF2_zero_point_change_to_the_top_eV": -0.12, "rev-vdW-DF2_prefactor_over_the_top_at_300_°C_per_s": "1.2e+12", "log10_rate_constant_per_s": {"rev-vdW-DF2": [11.5, 11.6, 11.7], "r²SCAN+rVV10": [11.9, 11.9, 12.0], "optB88-vdW": [11.2, 11.3, 11.5], "RPBE": [10.5, 10.8, 11.0], "range": [1.4, 1.1, 1.0], "range_without_RPBE": [0.7, 0.6, 0.5]}}}, "in_rev-vdW-DF2": {"apart": {"IrF*": "Ir to 2 Al and 2 Ir", "H*": "H to 1 Ir", "Ir*": "Ir to 2 Al and 2 Ir", "HF*": "F to 1 Al"}, "along_the_path": {"before": {"eV_against_the_top_on_the_structures_mesh": -1.37, "parting_Ir1–F2_Å": 1.88, "forming_F2–H3_Å": 4.11, "bonded": "Ir to 2 Al and 2 Ir; H to 1 Ir"}, "top": {"eV_against_the_top_on_the_structures_mesh": 0.0, "parting_Ir1–F2_Å": 2.17, "forming_F2–H3_Å": 1.27, "bonded": "Ir to 2 Al and 2 Ir; H to 1 Ir"}, "after": {"eV_against_the_top_on_the_structures_mesh": -0.36, "parting_Ir1–F2_Å": 2.38, "forming_F2–H3_Å": 0.98, "bonded": "Ir to 2 Al and 2 Ir"}}, "at_the_top": {"bonds_to_the_slab_Å": {"Ir1–Al(s)": [2.31, 2.38], "Ir1–Ir(s)": [2.67, 2.69], "H3–Ir(s)": [1.9]}, "own_bonds_Å": {"Ir1–F2": 2.17, "F2–H3": 1.27}, "bader_charge_e": -1.14, "bader_charges_e": {"Ir1": -0.83, "F2": -0.64, "H3": 0.32}, "work_function_eV": {"clean": 5.22, "with_it": 5.43}, "d_band_centre_of_the_bonded_atoms_when_clean_eV": -1.69, "largest_move_of_a_slab_atom_Å": 0.31, "wavenumbers_cm-1": "1046i 73 106 132 149 270 378 688 880", "structure_Å": "Ir1 0.00 0.00 1.47; F2 -0.20 1.91 2.49; H3 -0.12 2.71 1.51; Al(s) 0.98 1.30 -0.17; Al(s) -1.09 -1.55 0.04; Ir(s) -1.80 1.08 -0.21; Ir(s) 1.61 -1.37 -0.15; Ir(s) -0.08 3.59 -0.17"}}, "run_times": ["a search for a fragment's poses with the learned potential PET-MAD (66 atoms): 79 s on 16 vCPUs (Intel Xeon).", "a search for a step's saddles with the learned potential PET-MAD (67 atoms): 903 s on 16 vCPUs (Intel Xeon).", "rev-vdW-DF2 search for a saddle and its ends in our DFT code, with the learned potential PET-MAD choosing the steps (67 atoms): 1,701 s on 16 vCPUs (AMD EPYC).", "rev-vdW-DF2 relaxation of a slab in our DFT code (64 atoms): 18 s on 16 vCPUs (AMD EPYC).", "rev-vdW-DF2 single point on a slab in our DFT code, with a search for lower electronic states, 3 runs (64 to 67 atoms): 13 to 205 s each on 16 vCPUs (AMD EPYC).", "r²SCAN+rVV10 single point on a slab in our DFT code, with a search for lower electronic states, 2 runs (64 to 67 atoms): 79 to 97 s each on 16 vCPUs (AMD EPYC).", "optB88-vdW single point on a slab in our DFT code, with a search for lower electronic states, 2 runs (64 to 67 atoms): 30 to 31 s each on 16 vCPUs (AMD EPYC).", "RPBE single point on a slab in our DFT code, with a search for lower electronic states, 2 runs (64 to 67 atoms): 19 to 54 s each on 16 vCPUs (AMD EPYC, Intel Xeon).", "searches for saddles and their ends with a learned potential, and not DFT (67 atoms): 6 s on one shared H100.", "rev-vdW-DF2 force constants of an adsorbate by finite differences in our DFT code (67 atoms): 553 s on 16 vCPUs (Intel Xeon)."]}